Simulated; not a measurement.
{"formula": "Li2SnSe3", "space_group": "Cc", "property": "point defect", "of": {"defect": "Sn vacancy"}, "method": {"name": "r²SCAN+rVV10 supercell at one k-point, searched from several starting structures in PBEsol, corrected for its size, and set against HSE06's band edges", "program": "VASP 6.6.1, with our DFT code for the band edges and the permittivity, and pydefect 0.10.1 for the correction", "known_error": "This sort of defect wasn't checked systematically, but donors' levels deeper than 0.1 eV were 0.4 eV from measured ones on average, and anion vacancies' 0.6 eV; formation energies were 0.5 eV off for Schottky and Frenkel pairs, nearly all in halides, and a like calculation of neutral oxygen vacancies was 0.8 eV off."}, "notes": ["Charges from +2 to −4 were calculated, in a supercell of 48 atoms whose images lie 10.6 Å apart. There, at one mean-value k-point, away from Γ, VASP relaxed 52 defect structures with PBEsol, and then, with r²SCAN+rVV10, the best at each charge that the defect held. A relaxation stops, often at its first step in the second functional, once it is predicted to gain under 4 meV more in the first or 8 meV in the second, and that gain is counted. One that runs out of steps may have up to 50 meV left. The size correction (after Kumagai and Oba) uses a static permittivity of 7.1 to 9.6 by axis.", "The remaining notes are on the crystal's structure and ground state.", "The gap in r²SCAN+rVV10 is typically 20 to 30% too narrow, by our tests."], "caution": "Some of these results are doubtful; see the notes after them.", "values": {"host_band_gap_eV": 2.21, "stable_charges": [2, 1, 0, -2], "transition_levels": [{"charges": "+2/+1", "above_valence_band_eV": 0.46, "below_conduction_band_eV": 1.75}, {"charges": "+1/0", "above_valence_band_eV": 0.92, "below_conduction_band_eV": 1.29}, {"charges": "0/-2", "above_valence_band_eV": 1.47, "below_conduction_band_eV": 0.73}], "formation_energy_with_fermi_level_at_valence_band_top_eV": {"+2": 0.4, "+1": 0.86, "0": 1.78, "-1": 3.49, "-2": 4.73}, "formation_energy_with_fermi_level_in_mid_gap_eV": 1.78, "growth_for_these_energies": {"favours_the_defect": "most", "chemical_potentials_from_elements_at_0_K_eV": {"Sn": -1.41}, "in_equilibrium_with": ["elemental Se", "solid Li₄SnSe₄ from the Materials Project"]}, "opposite_growth": {"chemical_potentials_from_elements_at_0_K_eV": {"Sn": -0.5}, "in_equilibrium_with": ["solid Li₄SnSe₄ from the Materials Project", "solid SnSe from the Materials Project"], "adds_to_formation_energy_eV": 0.91}, "unpaired_electrons": {"+2": 0, "+1": 1, "0": 0, "-2": 0}}, "structure": {"cell": {"a": 12.522, "b": 7.21, "c": 7.826, "beta": 120.98}, "sites": [["Li", "4a", 0, 0.0658, 0], ["Li", "4a", 0.1739, 0.4123, 0.5264], ["Sn", "4a", 0.3172, 0.0852, -0.0068], ["Se", "4a", 0.1235, 0.0972, 0.3746], ["Se", "4a", 0.2921, 0.4174, 0.897], ["Se", "4a", 0.4575, 0.0797, 0.3828]], "relaxed_in": "r²SCAN+rVV10", "starting_structure": "a measured one from the Crystallography Open Database"}, "ground_state": {"method": "r²SCAN+rVV10", "program": "our DFT code", "energy_above_hull_meV_per_atom": 0, "magnetic_order": "none"}, "notes_on_the_results": {"notes": ["Aligned by the mean electrostatic potential, HSE06's valence-band top lies 0.32 eV below r²SCAN+rVV10's, and its conduction-band bottom 0.21 eV above r²SCAN+rVV10's, whose gap is 1.68 eV with the supercell's settings. These values leave out spin–orbit coupling, which narrows the ground state's gap by 0.07 eV. Unless it is said below, a deep level stays put while those edges move, so its depth changes by that edge's shift.", "The level (0/−2) takes more than one electron at once (negative U), and there the charge −1 lies 0.23 eV higher.", "At a charge of −2, one Li atom nearby moves 2.5 Å towards the site, and then has 4 Se at 2.54 to 2.94 Å, while one other Li atom moves 2.4 Å towards the site, and two Se have formed a bond of 2.41 Å. At a charge of 0, one Se atom nearby moves 2.3 Å, into the empty site, and then has 2 Se at 2.36 Å. At a charge of +1, with one unpaired electron and 61% of the atoms' spin on two Se, one Se atom nearby moves 2.7 Å, into the empty site, and then has 3 Se at 2.33 to 2.66 Å. At a charge of +2, one Se atom nearby moves 2.1 Å, into the empty site, and then has 2 Se at 2.32 to 2.36 Å, while one other Se atom moves 1.9 Å, and 4 atoms have between them formed 3 Se–Se bonds of 2.32 to 2.37 Å.", "The following capture's numbers are only for information, and aren't settled, since its level may in truth be shallow. At a charge of −2 the defect can capture a hole from the valence-band top, which frees 1.24 eV. The atoms then move, by 3.9 amu^½ Å in mass-weighted distance, and give 0.33 eV to phonons, so the emission peaks at 0.92 eV. Of that relaxation, 0.15 eV is the correction for the cell's size, mostly for the ions' polarisation beyond it. The motion and its forces are only those within the cell. By the forces that set off that motion, the phonons' mean energy is 24 meV, and so the Huang–Rhys factor is 14. That makes the band 0.21 eV wide at half its height in the cold, and 0.32 eV at 300 K. The two states' parabolas cross 0.64 eV up, which is the classical barrier to capture without light. Any error in HSE06's gap passes into these energies. This capture is at the level (−1/−2), 1.24 eV above the valence-band top and 0.97 eV below the conduction-band bottom. That isn't among the levels above, since the state at a charge of −1 misses being stable by 0.23 eV where it comes nearest. In that state, with one unpaired electron and 71% of the atoms' spin on two Se, one Li atom nearby moves 2.6 Å towards the site, and then has 5 Se at 2.65 to 3.08 Å and 1 Li at 3.13 Å, while one other Li atom moves 2.4 Å towards the site, and two Se have formed a bond of 2.30 Å.", "At a charge of +2, 0, −1 and −2 at least one starting structure didn't settle, or rearranged the whole cell, and is left out. At a charge of −2 or above, the vacancy's holes can bond the anions around it in many ways. So further starting structures brought those anions together, or moved one towards the empty site. The most promising new structures, if any, were also relaxed in r²SCAN+rVV10, and count where it finds them clearly lower. A still lower one isn't ruled out.", "With the Fermi level at the valence-band top, the formation energy is 8.61 eV at a charge of −3 and 11.08 eV at −4. By these runs those charges are never stable, and in a larger cell the defect may not keep them.", "At a charge of +1 it has in effect become Se on Sn's site beside a vacancy of Se. No barrier to that change was calculated, so a plain vacancy may persist, with other levels. Only the nearest neighbours are listed, so longer bonds may be left out."]}, "run_times": {"this_property": ["Our DFT code, r²SCAN single point, 2 runs (12 atoms): 12 s (36 k-points) and 18 s (5×5×5 k-mesh) on 4 vCPUs (AMD EPYC 9R45).", "Our DFT code, r²SCAN single point with band energies, 3 runs (12 atoms): from 23 s (36 k-points, bands at 5 k-points) to 43 s (36 k-points, bands at 75 k-points) on 4 vCPUs (Intel Xeon), summing to 99 s.", "Our DFT code, HSE06 single point (12 atoms, 36 k-points): 84 s on 16 vCPUs (Intel Xeon).", "Our DFT code, r²SCAN DFPT Γ-point phonons, permittivity and Born charges with their ground state (12 atoms, 48 k-points, further k-points of its own for the field's response): 95 s on 16 vCPUs (AMD EPYC).", "pydefect, finite-size charge corrections, 48 runs: 1 to 4 s each on 4 vCPUs, summing to 1.9 min.", "Its runs, timed or not, include those on the perfect crystal, and any on an element, but not those behind its hull of competing phases."]}}